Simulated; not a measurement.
{"material": "amorphous B₀.₆Lu₀.₄O₁.₀₉N₀.₂₇ on SiGe", "family": "amorphous insulators on silicon, germanium and other cubic channels", "design": {"channel": "SiGe", "host": "B", "guest": "Lu", "share": 0.4, "nitrogen": 0.2}, "what": "one periodic stack of amorphous B₀.₆Lu₀.₄O₁.₀₉N₀.₂₇ and SiGe(001), with two interfaces", "formula": "Lu24B36Ge44N20O76Si44", "method": "A stack is periodic, with two abrupt interfaces on SiGe(001), and has no native oxide, interlayer, hydrogen or fixed charge. The insulator has just enough extra anions to take the electrons of the faces' cut bonds. The channel is an unstrained, ordered cell of eight atoms, and not a random alloy. The insulator was melted and quenched between the faces by the learned potential PET-MAD, with every mass set to 25 u, under restraints that keep the channel whole, its back bonds free of anions, the anions apart and the film unpolarised. Then r²SCAN relaxed it for up to about eight steps at one k-point, with the channel's inner planes held, and lined up the two sides by the potentials at their atoms. The insulator's edges are medians over 6 cells of the glass alone, which PET-MAD quenched and r²SCAN relaxed. They are from PBE0 with 1/ε∞ of exact exchange, in one snapshot of PET-MAD's zero-point and 300 K vibrations. The channel's edges are HSE06's at r²SCAN's lattice, with the valence edge raised as spin–orbit coupling raises r²SCAN's. The code is our DFT code, but for the channel's lattice and spin–orbit shift and the glass's ε∞, which are VASP's.", "check_against_measurements": {"summary": "This method failed its check, against internal photoemission from one group on 12 channels and photoemission from seven groups on silicon. Between channels, a change in the insulator's conduction edge over the channel's valence edge was 0.68 eV off (root mean square), where 0.5 was allowed and predicting no change gives 0.70. A change of insulator was 0.69 eV off for electrons, against 0.64, and 0.87 for holes, against 0.92. Without silica, both were about twice as far off as predicting no change. Against internal photoemission, the conduction edges of insulators other than silica lay 0.5 eV too low on silicon, on average, and 0.5 eV too high on germanium. Barriers for holes were 0.7 eV too high on average, and Al₂O₃'s and HfO₂'s on silicon 0.9 to 2.3 eV too high. Nine of the alloy channels weren't compared, SiGe among them. The channel's gap, which the barrier for electrons subtracts, is unchecked, as are the density, the permittivity and the bonds.", "properties": {}}, "caveats": ["The potential feels no long-range field, and it sets where the ions near the interface end up, and so the interface's dipole. Melting eight pairs again in r²SCAN moved their mean barriers by up to 0.7 eV, and the standard errors leave that out.", "A stack has a gap if r²SCAN gives it over 0.3 eV at its one k-point. The others are averaged in, and the mean is unsound if they are the majority.", "By our own rule, a cell is partly crystallised if its cations' strongest Bragg peak is over half a perfect crystal's. Glassy ones have 0.15 to 0.4 of it, and some lie between.", "The hybrid's gaps of these glasses can miss those of real films by about 2 eV either way. Silica's is 9.9 eV against a measured 8.9 (Afanas'ev and Stesmans, 2000)."], "this_stack": {"electron_barrier_ev": null, "hole_barrier_ev": null, "r2scan_gap_at_one_k_point_ev": 0.041}, "mean_of_all_stacks": {"electron_barrier_ev": null, "hole_barrier_ev": null, "percent_with_a_gap": 40.0}, "partly_crystallised": false, "strongest_bragg_peak_of_the_cations": 0.134, "mean_atom_of_the_channel_faces": {"bonds_to_insulator_anions": 1.938, "bonds_to_insulator_cations": 0.0, "bonds_along_the_face": 0.0, "share_with_under_four_bonds": 0.125}, "largest_force_left_ev_angstrom": 0.123, "quench_ps": 14.1, "structure_from_learned_potential": {"lattice_angstrom": [[11.106, 0.0, 0.0], [0.0, 11.106, 0.0], [0.0, 0.0, 31.181]], "sites_fractional": [["Si", 0.9926, 0.9814, 0.4343], ["Ge", 0.2532, 0.2598, 0.4444], ["Si", 0.9501, 0.448, 0.4577], ["Ge", 0.2009, 0.6997, 0.4473], ["Si", 0.5488, 0.0359, 0.4451], ["Ge", 0.7533, 0.251, 0.4353], ["Si", 0.4717, 0.4609, 0.4389], ["Ge", 0.7797, 0.7815, 0.4467], ["Si", 0.106, 0.3776, 0.4054], ["Ge", 0.3831, 0.1203, 0.4025], ["Si", 0.1318, 0.8587, 0.3992], ["Ge", 0.3769, 0.6335, 0.4053], ["Si", 0.617, 0.3715, 0.3939], ["Ge", 0.8811, 0.1203, 0.3936], ["Si", 0.6326, 0.8843, 0.4004], ["Ge", 0.8835, 0.6153, 0.4078], ["Si", 0.006, 0.2526, 0.3554], ["Ge", 0.2493, 0.9983, 0.3574], ["Si", 0.0001, 0.7411, 0.3573], ["Ge", 0.242, 0.5023, 0.3598], ["Si", 0.497, 0.2435, 0.3539], ["Ge", 0.7477, 1.0, 0.3526], ["Si", 0.5054, 0.7524, 0.3583], ["Ge", 0.7486, 0.5065, 0.3572], ["Si", 0.1223, 0.125, 0.3117], ["Ge", 0.3778, 0.375, 0.3117], ["Si", 0.1223, 0.625, 0.3117], ["Ge", 0.3778, 0.875, 0.3117], ["Si", 0.6223, 0.125, 0.3117], ["Ge", 0.8778, 0.375, 0.3117], ["Si", 0.6223, 0.625, 0.3117], ["Ge", 0.8778, 0.875, 0.3117], ["Si", 0.0027, 0.0, 0.2671], ["Ge", 0.2472, 0.25, 0.2671], ["Si", 0.0027, 0.5, 0.2671], ["Ge", 0.2472, 0.75, 0.2671], ["Si", 0.5027, 0.0, 0.2671], ["Ge", 0.7472, 0.25, 0.2671], ["Si", 0.5027, 0.5, 0.2671], ["Ge", 0.7472, 0.75, 0.2671], ["Si", 0.1223, 0.375, 0.2226], ["Ge", 0.3778, 0.125, 0.2226], ["Si", 0.1223, 0.875, 0.2226], ["Ge", 0.3778, 0.625, 0.2226], ["Si", 0.6223, 0.375, 0.2226], ["Ge", 0.8778, 0.125, 0.2226], ["Si", 0.6223, 0.875, 0.2226], ["Ge", 0.8778, 0.625, 0.2226], ["Si", 0.0027, 0.25, 0.1781], ["Ge", 0.2472, 0.0, 0.1781], ["Si", 0.0027, 0.75, 0.1781], ["Ge", 0.2472, 0.5, 0.1781], ["Si", 0.5027, 0.25, 0.1781], ["Ge", 0.7472, 0.0, 0.1781], ["Si", 0.5027, 0.75, 0.1781], ["Ge", 0.7472, 0.5, 0.1781], ["Si", 0.1223, 0.125, 0.1336], ["Ge", 0.3778, 0.375, 0.1336], ["Si", 0.1223, 0.625, 0.1336], ["Ge", 0.3778, 0.875, 0.1336], ["Si", 0.6223, 0.125, 0.1336], ["Ge", 0.8778, 0.375, 0.1336], ["Si", 0.6223, 0.625, 0.1336], ["Ge", 0.8778, 0.875, 0.1336], ["Si", 0.0074, 0.9984, 0.0896], ["Ge", 0.2551, 0.2452, 0.0856], ["Si", 0.0057, 0.5037, 0.0879], ["Ge", 0.2498, 0.7471, 0.0861], ["Si", 0.5066, 0.9975, 0.0885], ["Ge", 0.7594, 0.24, 0.0893], ["Si", 0.5063, 0.4962, 0.0879], ["Ge", 0.7578, 0.7414, 0.0895], ["Si", 0.1243, 0.3778, 0.0439], ["Ge", 0.3893, 0.1147, 0.0379], ["Si", 0.1221, 0.8785, 0.0433], ["Ge", 0.3908, 0.6267, 0.0411], ["Si", 0.6318, 0.3634, 0.0471], ["Ge", 0.9072, 0.1344, 0.0425], ["Si", 0.6395, 0.8737, 0.0483], ["Ge", 0.8943, 0.6365, 0.0404], ["Si", 0.999, 0.2865, 0.9919], ["Ge", 0.2103, 0.0353, 0.9983], ["Si", 0.991, 0.7845, 0.9909], ["Ge", 0.2625, 0.4878, 0.9984], ["Si", 0.5585, 0.2095, 0.9989], ["Ge", 0.7739, 0.9966, 0.0058], ["Si", 0.5283, 0.7567, 0.0008], ["Ge", 0.7815, 0.4734, 0.0061], ["O", 0.9456, 0.9353, 0.6024], ["O", 0.7842, 0.8358, 0.8243], ["N", 0.2032, 0.2084, 0.4985], ["O", 0.5415, 0.2883, 0.9527], ["Lu", 0.4896, 0.1661, 0.7406], ["B", 0.8296, 0.3637, 0.643], ["O", 0.3594, 0.9787, 0.6511], ["N", 0.8844, 0.4394, 0.6738], ["O", 0.0633, 0.0656, 0.4685], ["N", 0.3104, 0.8168, 0.5356], ["O", 0.7817, 0.0852, 0.6929], ["O", 0.5434, 0.4862, 0.4833], ["Lu", 0.9768, 0.0519, 0.7235], ["Lu", 0.258, 0.5935, 0.7657], ["O", 0.4561, 0.4589, 0.9173], ["Lu", 0.7155, 0.017, 0.8319], ["B", 0.3352, 0.6977, 0.5551], ["O", 0.7058, 0.5071, 0.9529], ["O", 0.0822, 0.8215, 0.5281], ["O", 0.4571, 0.6711, 0.5646], ["N", 0.7333, 0.7613, 0.5011], ["Lu", 0.8631, 0.7781, 0.6384], ["Lu", 0.1685, 0.8527, 0.8975], ["O", 0.7951, 0.9822, 0.907], ["B", 0.988, 0.9846, 0.6396], ["Lu", 0.4133, 0.9901, 0.5403], ["N", 0.8452, 0.3424, 0.4711], ["N", 0.8752, 0.3655, 0.9779], ["N", 0.7155, 0.0109, 0.5568], ["Lu", 0.9974, 0.4453, 0.8372], ["O", 0.5716, 0.504, 0.8228], ["O", 0.2079, 0.0475, 0.8722], ["O", 0.524, 0.6456, 0.6603], ["O", 0.8803, 0.7145, 0.5567], ["O", 0.5739, 0.029, 0.6946], ["B", 0.1349, 0.648, 0.6493], ["B", 0.4455, 0.0313, 0.625], ["N", 0.8439, 0.6474, 0.7055], ["O", 0.5996, 0.6907, 0.9618], ["O", 0.895, 0.1014, 0.8542], ["O", 0.5505, 0.0995, 0.8018], ["O", 0.8915, 0.2633, 0.623], ["B", 0.7663, 0.1253, 0.5482], ["B", 0.5276, 0.7191, 0.736], ["B", 0.4511, 0.38, 0.949], ["N", 0.7132, 0.6551, 0.8954], ["O", 0.3053, 0.1422, 0.7662], ["B", 0.8512, 0.0915, 0.8944], ["O", 0.6663, 0.1174, 0.9819], ["O", 0.6354, 0.1503, 0.4601], ["O", 0.3941, 0.1421, 0.8536], ["Lu", 0.2407, 0.1625, 0.6433], ["O", 0.8788, 0.9624, 0.7743], ["Lu", 0.0601, 0.6223, 0.5574], ["N", 0.6473, 0.7124, 0.7522], ["O", 0.7719, 0.6041, 0.6375], ["O", 0.4409, 0.151, 0.6169], ["O", 0.5031, 0.9562, 0.4843], ["O", 0.4068, 0.1921, 0.5271], ["B", 0.1992, 0.1254, 0.7457], ["B", 0.9471, 0.665, 0.7351], ["O", 0.006, 0.9483, 0.9112], ["O", 0.4538, 0.6122, 0.7317], ["B", 0.8567, 0.8476, 0.7892], ["O", 0.9794, 0.9103, 0.6757], ["Lu", 0.5411, 0.2977, 0.6448], ["O", 0.0433, 0.6915, 0.6237], ["O", 0.4696, 0.8197, 0.7211], ["O", 0.2102, 0.539, 0.9463], ["B", 0.1414, 0.6357, 0.9303], ["B", 0.6909, 0.9974, 0.6898], ["O", 0.2665, 0.9386, 0.9514], ["B", 0.0842, 0.4278, 0.6274], ["N", 0.8749, 0.8834, 0.9719], ["N", 0.5204, 0.9531, 0.5989], ["Lu", 0.2521, 0.3203, 0.7997], ["N", 0.704, 0.5744, 0.545], ["O", 0.7147, 0.3763, 0.6271], ["N", 0.2682, 0.4101, 0.7302], ["O", 0.7648, 0.2508, 0.8004], ["O", 0.3677, 0.3702, 0.4566], ["Lu", 0.611, 0.5494, 0.6056], ["O", 0.8551, 0.2323, 0.7336], ["B", 0.1938, 0.867, 0.5283], ["B", 0.2849, 0.209, 0.537], ["B", 0.48, 0.1848, 0.8234], ["O", 0.1302, 0.4743, 0.7928], ["O", 0.3578, 0.487, 0.8221], ["B", 0.8299, 0.555, 0.6727], ["N", 0.0728, 0.7247, 0.9511], ["O", 0.1395, 0.5197, 0.6514], ["O", 0.3674, 0.3736, 0.9813], ["B", 0.7549, 0.277, 0.8441], ["Lu", 0.0646, 0.4152, 0.7194], ["O", 0.1791, 0.0288, 0.7189], ["O", 0.9966, 0.4908, 0.5043], ["O", 0.2096, 0.9976, 0.5192], ["N", 0.8795, 0.738, 0.7659], ["B", 0.3245, 0.041, 0.8596], ["O", 0.7121, 0.2401, 0.5473], ["Lu", 0.2724, 0.8534, 0.711], ["N", 0.0975, 0.312, 0.6484], ["O", 0.2179, 0.7134, 0.67], ["O", 0.7243, 0.8852, 0.6789], ["O", 0.375, 0.2486, 0.6889], ["Lu", 0.5643, 0.6614, 0.5106], ["O", 0.9261, 0.6079, 0.8676], ["O", 0.1151, 0.302, 0.8522], ["Lu", 0.741, 0.3102, 0.9265], ["O", 0.2368, 0.1957, 0.5755], ["O", 0.2475, 0.6158, 0.5591], ["Lu", 0.5461, 0.8369, 0.6564], ["B", 0.4586, 0.8483, 0.8491], ["B", 0.8453, 0.3, 0.772], ["O", 0.4418, 0.7256, 0.8435], ["O", 0.8888, 0.1306, 0.537], ["B", 0.0063, 0.224, 0.639], ["B", 0.154, 0.0891, 0.4964], ["B", 0.8957, 0.931, 0.9294], ["O", 0.1035, 0.2038, 0.7508], ["O", 0.8194, 0.3652, 0.8641], ["B", 0.3585, 0.3766, 0.7013], ["N", 0.4677, 0.3028, 0.805], ["O", 0.6811, 0.204, 0.868], ["B", 0.7696, 0.7018, 0.7406], ["B", 0.7776, 0.6748, 0.5355], ["O", 0.03, 0.443, 0.5879], ["O", 0.648, 0.2523, 0.7085], ["N", 0.4495, 0.4458, 0.6789], ["O", 0.8938, 0.9012, 0.4613], ["Lu", 0.6328, 0.6937, 0.8265], ["O", 0.3455, 0.7617, 0.9238], ["N", 0.0368, 0.1023, 0.6466], ["B", 0.3564, 0.8517, 0.952], ["O", 0.1664, 0.6508, 0.8861], ["O", 0.2397, 0.7769, 0.7674], ["O", 0.8771, 0.1737, 0.9248], ["B", 0.6473, 0.9368, 0.5847], ["O", 0.4481, 0.8664, 0.9805], ["B", 0.4737, 0.566, 0.6896], ["B", 0.7534, 0.1963, 0.7113], ["B", 0.4767, 0.4316, 0.817], ["Lu", 0.8959, 0.3286, 0.5459], ["Lu", 0.8863, 0.9112, 0.5382], ["Lu", 0.5488, 0.3229, 0.5284], ["Lu", 0.3551, 0.591, 0.8845], ["B", 0.6707, 0.6179, 0.9371], ["O", 0.5098, 0.3938, 0.5854], ["O", 0.0536, 0.6118, 0.7318], ["O", 0.0888, 0.2475, 0.9542], ["O", 0.6916, 0.8275, 0.5999], ["O", 0.3573, 0.92, 0.8549], ["O", 0.9167, 0.3937, 0.7763], ["B", 0.8257, 0.6303, 0.8837], ["O", 0.5726, 0.8866, 0.847], ["Lu", 0.0667, 0.165, 0.8937]]}, "structure_after_r2scan": {"lattice_angstrom": [[11.106, 0.0, 0.0], [0.0, 11.106, 0.0], [0.0, 0.0, 31.181]], "sites_fractional": [["Si", 0.9829, 0.9821, 0.4348], ["Ge", 0.2476, 0.2601, 0.446], ["Si", 0.9363, 0.4524, 0.4594], ["Ge", 0.204, 0.7077, 0.4601], ["Si", 0.5445, 0.0264, 0.4437], ["Ge", 0.7456, 0.2472, 0.4363], ["Si", 0.4661, 0.4572, 0.4389], ["Ge", 0.7716, 0.7831, 0.4468], ["Si", 0.1025, 0.3801, 0.4063], ["Ge", 0.3769, 0.1185, 0.4028], ["Si", 0.1301, 0.8579, 0.404], ["Ge", 0.3707, 0.634, 0.4079], ["Si", 0.6114, 0.3681, 0.3944], ["Ge", 0.8772, 0.1228, 0.3934], ["Si", 0.6289, 0.8796, 0.3975], ["Ge", 0.8765, 0.6162, 0.4067], ["Si", 0.0053, 0.2537, 0.3557], ["Ge", 0.2437, 0.9941, 0.3583], ["Si", 0.0015, 0.7428, 0.3586], ["Ge", 0.2416, 0.502, 0.3607], ["Si", 0.4938, 0.2401, 0.3542], ["Ge", 0.7466, 0.9995, 0.3523], ["Si", 0.5008, 0.746, 0.3583], ["Ge", 0.7449, 0.5025, 0.3572], ["Si", 0.1223, 0.125, 0.3117], ["Ge", 0.3778, 0.375, 0.3117], ["Si", 0.1223, 0.625, 0.3117], ["Ge", 0.3778, 0.875, 0.3117], ["Si", 0.6223, 0.125, 0.3117], ["Ge", 0.8778, 0.375, 0.3117], ["Si", 0.6223, 0.625, 0.3117], ["Ge", 0.8778, 0.875, 0.3117], ["Si", 0.0027, 0.0, 0.2671], ["Ge", 0.2472, 0.25, 0.2671], ["Si", 0.0027, 0.5, 0.2671], ["Ge", 0.2472, 0.75, 0.2671], ["Si", 0.5027, 0.0, 0.2671], ["Ge", 0.7472, 0.25, 0.2671], ["Si", 0.5027, 0.5, 0.2671], ["Ge", 0.7472, 0.75, 0.2671], ["Si", 0.1223, 0.375, 0.2226], ["Ge", 0.3778, 0.125, 0.2226], ["Si", 0.1223, 0.875, 0.2226], ["Ge", 0.3778, 0.625, 0.2226], ["Si", 0.6223, 0.375, 0.2226], ["Ge", 0.8778, 0.125, 0.2226], ["Si", 0.6223, 0.875, 0.2226], ["Ge", 0.8778, 0.625, 0.2226], ["Si", 0.0027, 0.25, 0.1781], ["Ge", 0.2472, 0.0, 0.1781], ["Si", 0.0027, 0.75, 0.1781], ["Ge", 0.2472, 0.5, 0.1781], ["Si", 0.5027, 0.25, 0.1781], ["Ge", 0.7472, 0.0, 0.1781], ["Si", 0.5027, 0.75, 0.1781], ["Ge", 0.7472, 0.5, 0.1781], ["Si", 0.1223, 0.125, 0.1336], ["Ge", 0.3778, 0.375, 0.1336], ["Si", 0.1223, 0.625, 0.1336], ["Ge", 0.3778, 0.875, 0.1336], ["Si", 0.6223, 0.125, 0.1336], ["Ge", 0.8778, 0.375, 0.1336], ["Si", 0.6223, 0.625, 0.1336], ["Ge", 0.8778, 0.875, 0.1336], ["Si", 0.0017, 0.0014, 0.0919], ["Ge", 0.2517, 0.2505, 0.0876], ["Si", 0.0029, 0.5051, 0.0888], ["Ge", 0.2454, 0.754, 0.086], ["Si", 0.4968, 0.0025, 0.088], ["Ge", 0.7509, 0.2463, 0.0916], ["Si", 0.5024, 0.5001, 0.0876], ["Ge", 0.7523, 0.7444, 0.0898], ["Si", 0.1189, 0.3754, 0.0456], ["Ge", 0.3817, 0.1323, 0.0377], ["Si", 0.1089, 0.8864, 0.0435], ["Ge", 0.3804, 0.6288, 0.0413], ["Si", 0.6327, 0.3705, 0.0471], ["Ge", 0.8856, 0.1267, 0.0478], ["Si", 0.6261, 0.8736, 0.0494], ["Ge", 0.8901, 0.6371, 0.0416], ["Si", 0.9932, 0.2575, 0.0015], ["Ge", 0.2003, 0.0477, 0.9989], ["Si", 0.981, 0.7878, 0.9939], ["Ge", 0.2528, 0.4887, 0.0003], ["Si", 0.5549, 0.2184, 0.0008], ["Ge", 0.7592, 0.9929, 0.0075], ["Si", 0.5142, 0.7583, 0.0023], ["Ge", 0.7938, 0.4665, 0.0063], ["O", 0.9027, 0.9406, 0.6035], ["O", 0.7622, 0.8367, 0.8297], ["N", 0.1886, 0.2093, 0.4987], ["O", 0.5355, 0.2976, 0.9551], ["Lu", 0.4483, 0.1745, 0.7404], ["B", 0.7834, 0.3675, 0.6417], ["O", 0.3093, 0.9799, 0.6484], ["N", 0.8368, 0.4422, 0.6729], ["O", 0.0382, 0.0722, 0.4708], ["N", 0.2683, 0.8038, 0.5146], ["O", 0.7384, 0.09, 0.6974], ["O", 0.539, 0.4858, 0.4828], ["Lu", 0.9352, 0.0558, 0.7235], ["Lu", 0.1876, 0.6143, 0.7525], ["O", 0.457, 0.4849, 0.9277], ["Lu", 0.6909, 0.0195, 0.8288], ["B", 0.2988, 0.701, 0.5461], ["O", 0.7161, 0.5066, 0.9548], ["O", 0.0454, 0.8316, 0.5291], ["O", 0.4212, 0.6845, 0.5529], ["N", 0.7199, 0.7687, 0.5006], ["Lu", 0.8191, 0.7835, 0.6383], ["Lu", 0.1531, 0.8538, 0.8981], ["O", 0.7806, 0.9829, 0.9125], ["B", 0.946, 0.9878, 0.6407], ["Lu", 0.3885, 0.9748, 0.5331], ["N", 0.836, 0.342, 0.4719], ["N", 0.8864, 0.3506, 0.9797], ["N", 0.673, 0.0158, 0.5572], ["Lu", 0.9762, 0.4588, 0.8373], ["O", 0.5564, 0.5004, 0.8238], ["O", 0.1868, 0.0482, 0.8709], ["O", 0.4752, 0.6525, 0.6584], ["O", 0.8465, 0.7267, 0.5621], ["O", 0.5307, 0.0331, 0.6964], ["B", 0.0886, 0.6467, 0.6538], ["B", 0.398, 0.0342, 0.6227], ["N", 0.7915, 0.6466, 0.7065], ["O", 0.5948, 0.6815, 0.9691], ["O", 0.8783, 0.0927, 0.8555], ["O", 0.5232, 0.0952, 0.7992], ["O", 0.8461, 0.2657, 0.6225], ["B", 0.7238, 0.1295, 0.5477], ["B", 0.4782, 0.7265, 0.736], ["B", 0.4458, 0.3914, 0.9534], ["N", 0.6879, 0.6548, 0.8981], ["O", 0.259, 0.1615, 0.7689], ["B", 0.8337, 0.0878, 0.8958], ["O", 0.6576, 0.1211, 0.9848], ["O", 0.6332, 0.1371, 0.4592], ["O", 0.3746, 0.1412, 0.8533], ["Lu", 0.1995, 0.1672, 0.6436], ["O", 0.8341, 0.9602, 0.7745], ["Lu", 0.0216, 0.6316, 0.5603], ["N", 0.5974, 0.721, 0.7533], ["O", 0.7271, 0.6089, 0.6371], ["O", 0.4043, 0.1551, 0.6219], ["O", 0.4961, 0.9411, 0.4813], ["O", 0.3838, 0.175, 0.531], ["B", 0.156, 0.1399, 0.7468], ["B", 0.8906, 0.6561, 0.7371], ["O", 0.9929, 0.9489, 0.9143], ["O", 0.4046, 0.6206, 0.7306], ["B", 0.819, 0.8441, 0.7911], ["O", 0.9398, 0.9127, 0.6767], ["Lu", 0.4933, 0.3105, 0.6444], ["O", 0.0056, 0.6979, 0.6273], ["O", 0.4217, 0.8275, 0.7203], ["O", 0.1965, 0.5404, 0.9492], ["B", 0.1282, 0.6393, 0.9334], ["B", 0.6478, 0.0024, 0.6917], ["O", 0.2533, 0.9578, 0.9526], ["B", 0.0414, 0.4302, 0.6275], ["N", 0.865, 0.8853, 0.9756], ["N", 0.4714, 0.9551, 0.5965], ["Lu", 0.2313, 0.343, 0.8034], ["N", 0.6735, 0.5879, 0.5456], ["O", 0.6688, 0.3814, 0.6258], ["N", 0.2188, 0.4149, 0.7321], ["O", 0.743, 0.2499, 0.8031], ["O", 0.3693, 0.3615, 0.4614], ["Lu", 0.5702, 0.56, 0.6031], ["O", 0.8144, 0.2462, 0.7331], ["B", 0.1555, 0.8708, 0.5217], ["B", 0.2625, 0.2036, 0.5389], ["B", 0.4574, 0.1823, 0.8216], ["O", 0.1277, 0.5102, 0.8052], ["O", 0.3515, 0.4598, 0.8398], ["B", 0.7807, 0.5574, 0.6727], ["N", 0.0645, 0.7296, 0.9552], ["O", 0.0943, 0.5194, 0.6533], ["O", 0.3542, 0.3716, 0.9826], ["B", 0.7371, 0.2764, 0.8465], ["Lu", 0.0097, 0.3999, 0.7152], ["O", 0.1411, 0.0388, 0.7212], ["O", 0.9725, 0.5077, 0.5049], ["O", 0.1834, 0.9988, 0.5202], ["N", 0.8292, 0.7316, 0.7683], ["B", 0.3042, 0.0413, 0.8583], ["O", 0.6726, 0.2458, 0.5457], ["Lu", 0.2295, 0.8683, 0.7092], ["N", 0.0523, 0.3139, 0.6477], ["O", 0.1653, 0.7038, 0.6812], ["O", 0.6824, 0.8912, 0.6795], ["O", 0.3251, 0.2569, 0.6906], ["Lu", 0.5477, 0.6682, 0.5037], ["O", 0.9048, 0.6144, 0.8721], ["O", 0.0872, 0.3089, 0.8539], ["Lu", 0.7366, 0.3103, 0.9285], ["O", 0.206, 0.203, 0.5762], ["O", 0.2107, 0.6381, 0.5639], ["Lu", 0.504, 0.8452, 0.6564], ["B", 0.4375, 0.8491, 0.85], ["B", 0.8164, 0.3039, 0.7733], ["O", 0.4217, 0.7255, 0.8468], ["O", 0.8479, 0.1341, 0.5378], ["B", 0.9611, 0.226, 0.6383], ["B", 0.1321, 0.0941, 0.497], ["B", 0.883, 0.9321, 0.9327], ["O", 0.0547, 0.2127, 0.7481], ["O", 0.8008, 0.3666, 0.8659], ["B", 0.3083, 0.3834, 0.7017], ["N", 0.4527, 0.2999, 0.8029], ["O", 0.6705, 0.199, 0.8717], ["B", 0.7183, 0.7051, 0.741], ["B", 0.7512, 0.6847, 0.5375], ["O", 0.9888, 0.4495, 0.5881], ["O", 0.6055, 0.2614, 0.7077], ["N", 0.3942, 0.4554, 0.6787], ["O", 0.8792, 0.9053, 0.4602], ["Lu", 0.6088, 0.6914, 0.8266], ["O", 0.3253, 0.7735, 0.9277], ["N", 0.9924, 0.106, 0.6482], ["B", 0.3406, 0.8646, 0.9546], ["O", 0.1512, 0.6548, 0.8898], ["O", 0.1931, 0.7931, 0.7666], ["O", 0.8709, 0.1723, 0.9253], ["B", 0.6023, 0.9412, 0.5841], ["O", 0.4333, 0.8715, 0.9834], ["B", 0.4224, 0.5754, 0.6883], ["B", 0.7105, 0.2054, 0.7121], ["B", 0.4634, 0.4223, 0.8222], ["Lu", 0.8571, 0.3316, 0.5471], ["Lu", 0.8505, 0.9227, 0.5384], ["Lu", 0.5081, 0.3253, 0.5277], ["Lu", 0.3398, 0.5922, 0.8884], ["B", 0.6613, 0.6138, 0.9405], ["O", 0.4672, 0.4032, 0.5836], ["O", 0.9955, 0.5954, 0.7354], ["O", 0.0933, 0.165, 0.9732], ["O", 0.645, 0.8329, 0.6005], ["O", 0.3348, 0.9193, 0.8556], ["O", 0.8934, 0.3941, 0.7786], ["B", 0.8011, 0.6355, 0.8859], ["O", 0.55, 0.8897, 0.8476], ["Lu", 0.0444, 0.1598, 0.8894]]}, "definitions": "The barrier for holes is the channel's valence edge less the insulator's, and that for electrons is the insulator's conduction edge less the channel's. By our own rule, the glass's valence edge passes over one filled level for every 20 anions, which in oxides usually puts it 0.2 to 0.7 eV under the highest, and with nitrogen can put it further. Its conduction edge passes over up to as many empty levels that are spread over fewer than ten atoms.", "notes_on_the_results": {"why_null": "Most of this design's stacks have no gap, so charge can cross their interfaces and pin the line-up. The mean barriers are left null, as are those of each stack with no gap."}, "run_times": ["r²SCAN and HSE06 on the channel's crystal in our DFT code (8 atoms): 40 s on 16 vCPUs (AMD EPYC).", "melt, quench and vibrations of the glass with PET-MAD, 6 runs (118 atoms): 3,430 to 3,648 s each on 4 vCPUs (AMD EPYC).", "r²SCAN relaxation of the glass in our DFT code, 6 runs (118 atoms): 251 to 971 s each on 16 vCPUs (AMD EPYC, Intel Xeon).", "levels of the glass in our DFT code, once with HSE06 and twice with dielectric-dependent PBE0, 6 runs (118 atoms): 311 to 1,486 s each on 16 vCPUs (AMD EPYC, Intel Xeon).", "melt and quench of the insulator on the channel with PET-MAD, 10 runs (244 atoms): 1,081 to 1,973 s each on 16 vCPUs (AMD EPYC, Intel Xeon).", "r²SCAN relaxation of the stack in our DFT code, 10 runs (244 atoms): 252 to 911 s each on 16 vCPUs (AMD EPYC, Intel Xeon)."]}